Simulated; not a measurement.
{"formula": "Th3N4", "space_group": "R-3m", "property": "relaxed structure and ground state", "method": {"name": "r²SCAN", "program": "VASP 6.6.1", "in_general": "The crystal is relaxed with density functional theory in VASP, a plane-wave PAW code, using r²SCAN, a meta-GGA functional, with spin. DFT starts from a learned potential's guess (PET-MAD or PET-OMat) where that lies near the starting structure, and from the starting structure too where the guess goes far. A few collinear magnetic orders are tried wherever a moment survives, and the relaxation keeps the starting symmetry unless such an order lowers it. All this is at 0 K, for perfectly ordered crystals, without zero-point energy, spin–orbit coupling, a Hubbard U or long-range dispersion forces. VASP gives the energies, forces and stresses, and our own optimiser moves the atoms and the cell, with the stress corrected for the finite cutoff."}, "notes": ["Thorium has no stable isotope, so this crystal is radioactive."], "structure": {"cell": {"a": 3.875, "c": 27.472}, "sites": [["Th", "3a", 0, 0, 0], ["Th", "6c", 0, 0, 0.2219], ["N", "6c", 0, 0, 0.1325], ["N", "6c", 0, 0, 0.377]], "relaxed_in": "r²SCAN", "starting_structure": "a measured one from the Crystallography Open Database", "before_relaxation": {"space_group": "R-3m", "cell": {"a": 3.875, "c": 27.39}, "sites": [["Th", "3a", 0, 0, 0], ["Th", "6c", 0, 0, 0.2221], ["N", "6c", 0, 0, 0.132], ["N", "6c", 0, 0, 0.3766]]}}, "values": {"volume_Å3_per_atom": 17.01, "density_g_per_cm3": 10.49, "formation_energy_eV_per_atom": -1.839, "cohesive_energy_eV_per_atom": 7.11, "band_gap_eV": 1.79, "least_direct_gap_eV": 2.22, "magnetic_order": "none"}, "measured": ["Measured at an unlisted temperature: a = 3.875 Å and c = 27.390 Å (Bowman and Arnold, Acta Crystallographica B 27, 243, 1971; COD 2107066). The relaxed volume is 0.3% larger. In the measured cell, the relaxed fractional coordinates put every atom within 0.02 Å of its measured place."], "notes_on_the_results": {"notes": ["Relaxed Th₃N₄: space group R-3m, 7 atoms in the primitive cell, 17.01 Å³ per atom, 10.49 g/cm³", "Neighbours: Th1 has 6 N at 2.54 Å and 12 Th (6 at 3.79 and 6 at 3.88 Å) [ThN₆ octahedron, angles 81 to 99°]. Th2 has 7 N (3 at 2.31, 1 at 2.45 and 3 at 2.91 Å) and 12 Th (3 at 3.77, 3 at 3.79 and 6 at 3.88 Å). N1 has 4 Th (3 at 2.31 and 1 at 2.45 Å). N2 has 6 Th (3 at 2.54 and 3 at 2.91 Å).", "Formation energy: −1.839 eV per atom, from fcc Th (space group Fm-3m) and N₂ molecules.", "Cohesive energy: 7.11 eV per atom, from free atoms. The elements' own are Th 5.92, N 4.78. These all leave out spin–orbit coupling, which usually lowers a free atom's energy more than a bound one's, and so would probably lower the crystal's cohesive energy. Th's measured enthalpy of sublimation is 6.2 eV (the OECD NEA's Chemical Thermodynamics). The method's error in an element's own can carry over to a compound's.", "Magnetism: no moments survive from a start with parallel spins.", "Band gap (r²SCAN): 1.79 eV, indirect, from a point near k = (0.31, 0.35, 0.81) to the zone-boundary point k = (0, 0.5, 1). The least direct gap is 2.22 eV, at a point near k = (0.29, 0.35, 1). Here k is in the reciprocal axes of the conventional cell."]}, "run_times": {"this_calculation": ["VASP, r²SCAN single point, 2 runs (7 atoms): 2.0 min (49 k-points, spin-polarised, light settings) and 2.0 min (200 k-points) on 4 vCPUs (AMD EPYC).", "The learned potential PET-OMat, finite-difference Hessian to precondition DFT's relaxation (7 atoms): 6 s on 4 vCPUs (Intel Xeon).", "VASP, r²SCAN relaxation (7 atoms, 49 k-points, 3 steps): 3.4 min on 4 vCPUs (AMD EPYC).", "VASP, r²SCAN single point with band energies (7 atoms, 100 k-points, bands at 108 k-points): 2.6 min on 4 vCPUs (AMD EPYC).", "Together these used 41 vCPU-minutes."]}}